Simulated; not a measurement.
{"formula": "TcRu", "space_group": "P-6m2", "property": "optical response and colour of a metal", "method": {"name": "r²SCAN", "program": "dft", "known_error": "In our tests on 21 metals, its reflectance near 633 nm missed the measured one by 4 percentage points in the median, but by 19 to 28 in copper, TiN and AuAl₂, and in an earlier test by 38 in VN."}, "notes": ["The spectrum is that of independent particles, without local fields or spin–orbit coupling. The free electrons' damping isn't calculated, but taken as 0.1 eV. The transitions between bands are smeared by 0.1 eV, and their lifetimes, which would smooth peaks and dips, are left out.", "A reflectance is a flat surface's at normal incidence, and the colour is that of its mirror reflection in daylight. They and ε are means over polarisations. The film is free-standing and has that mean ε, and the sunlight is AM1.5G. The sphere is far smaller than the wavelength, and a value for a range is a mean over photon energy.", "The lowest plasmon is taken as the first energy at which ε₁ rises through zero with an ε₂ under 2, or under 5 if that zero is sharp. The strongest peak of energy loss can lie far higher. Over 8 eV ε₁ often grazes zero, so the plasmon can be many eV wide, and another zero could have counted. Its energy hasn't been tested against measurement."], "values": {"unscreened_plasma_energy_of_free_electrons_eV": 8.1, "least_unscreened_plasma_energy_over_polarisations_eV": 7.89, "polarisation_of_plasmon_and_onset": "none, as they are those of the mean ε", "lowest_plasmon_eV": 11.07, "interband_onset_eV": null, "reflectance_percent": {"450 nm": 70, "550 nm": 66, "633 nm": 66, "650 nm": 65}, "permittivity_at_633_nm": {"ε1": 11, "ε2": 49}, "interband_ε2": {"0.5 eV": 79, "0.75 eV": 44, "1 eV": 33, "1.25 eV": 36, "1.5 eV": 33, "2 eV": 49, "3 eV": 35, "5 eV": 12}, "colour_CIELAB": {"L*": 85, "a*": 0, "b*": -2, "C*": 2}, "sunlight_absorbed_by_an_opaque_piece_percent": 30, "daylight_through_a_10_nm_film_percent": 7, "width_of_hyperbolic_range_eV": 0.0, "absorption_of_a_small_sphere_in_water_um2_per_um3": {"400 to 700 nm": 5.7, "700 to 1350 nm": 3.3}, "mean_interband_ε2_from_800_to_2500_nm": 42}, "structure": {"cell": {"a": 2.722, "c": 4.306}, "sites": [["Tc", "1a", 0, 0, 0], ["Ru", "1d", "1/3", "2/3", 0.5]], "relaxed_in": "r²SCAN", "starting_structure": "a calculated one from the Materials Project"}, "ground_state": {"method": "r²SCAN", "program": "dft", "energy_above_hull_meV_per_atom": 15, "magnetic_order": "none"}, "notes_on_the_results": {"notes": ["The free electrons' plasma energy is 8.10 eV (7.9 across c and 8.5 along c). The mean ε₁ first rises through zero at 1.48 eV, but with an ε₂ of 35 that is too damped to count as a plasmon. The lowest zero that is sharp, or has little loss, is the plasmon at 11.07 eV.", "Up to 8 eV, the mean ε₂ of the transitions between bands has a local peak of 52 at 2.4 eV. It is already over 1 at 0.3 eV, the lowest energy that is looked at, so no onset is given. A clear window, in which it stays under 1 just above the plasmon, is looked for only where the plasmon lies under 5 eV.", "At 633 nm, by axis, ε is 22 + 54i across c and −11 + 39i along c. Depending on the polarisation, it reflects 65% across c and 69% along c, a contrast of 4 points.", "Between 0.5 and 5 eV, a small sphere of it in water absorbs with its most prominent peak at 1.48 eV, where its cross-section for each volume is 4.2 μm² per μm³ and ε is 7.7 + 31i for the polarisation that absorbs most. By 5 eV that cross-section has risen further, to 28. The sphere's plasmon needs ε₁ near −3.5 and a small ε₂.", "From 1.32 eV to 2.40 eV, ε₁ is negative for one polarisation and positive for another. But to count as hyperbolic it has to be larger in size than ε₂ in both, and no such range is 0.05 eV wide. Within that stretch it comes nearest at 1.72 eV, where ε is 23 + 34i across c and −14 + 44i along c.", "The remaining notes are on the crystal's structure and ground state.", "The crystal lies 15 meV per atom above another structure of this formula, one from OQMD in space group Pmma."]}, "run_times": {"this_property": ["r²SCAN single point with independent-particle optics (2 atoms, 2,560 k-points, 38 bands, k·p interpolation between the k-points): 18 s on 4 vCPUs (AMD EPYC)."]}}